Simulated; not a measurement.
{"formula": "BaAuGa", "space_group": "P-6m2", "property": "Mössbauer parameters", "of": {"nucleus": "197Au"}, "method": {"name": "r²SCAN", "program": "dft", "known_error": "Those of linear gold(I) were 11 to 38% too small, and those of square-planar gold(III) up to 1.9 mm/s off, most of all where the measured one is near zero. These runs use the DFT code's usual PAW data, as the ground state did."}, "notes": ["The hyperfine field rests on the calculated magnetic order, leaves out its orbital and dipolar parts, which can be as large, and isn't given as a value. It has hardly been tested at this nucleus, and may be several times off.", "Spin–orbit coupling is left out, which can move the gradients at and beside Au. In our tests it moved some heavy elements' by next to nothing, and Bi's in Bi₂Se₃ by over half.", "The gradients are those of the magnetic state, whose order, uneven filling of the orbitals or slight distortion can give a site a gradient or an asymmetry that the structure's symmetry forbids.", "The line was fitted to shifts from −1.47 to +2.45 mm/s, so one outside that range may be further off."], "caution": "The crystal's structure or ground state is in some doubt; see the notes after the results.", "values": {"sites": {"Au": {"isomer_shift_mm_per_s": null, "quadrupole_splitting_mm_per_s": 4.11, "Vzz_1e21_V_per_m2": 38.8, "asymmetry": 0.04, "Vzz_axis": "along c", "contact_hyperfine_field_T": null}}}, "structure": {"cell": {"a": 4.609, "c": 4.616}, "sites": [["Ba", "1a", 0, 0, 0], ["Au", "1d", "1/3", "2/3", 0.5], ["Ga", "1f", "2/3", "1/3", 0.5]], "relaxed_in": "r²SCAN", "starting_structure": "a calculated one from the Alexandria database"}, "ground_state": {"method": "r²SCAN", "program": "dft", "energy_above_hull_meV_per_atom": 63, "magnetic_order": "antiferromagnetic"}, "notes_on_the_results": {"notes": ["The parameters are for atoms at rest. Velocities are for the γ ray of 77.3 keV. The splitting has the sign of eQVzz, for the ground level's tabulated quadrupole moment Q of +547 mb (Stone, IAEA, INDC(NDS)-0833, 2021).", "At Au the isomer shift comes out as +5.39 mm/s.", "At Au the calculation gives a contact hyperfine field of size 1.8 T.", "By Löwdin's projections in the DFT code, Au's d orbitals hold 9.63 electrons, and dxy + dx²−y² − (dxz + dyz)/2 − dz² is −0.06, with z along the axis of Vzz. These counts move charge from anions to cations, so they compare only between sites with like neighbours, and to about 0.03 electron. A positive imbalance makes Vzz more positive, but uneven p orbitals, which aren't counted, often outweigh it.", "The isomer shift is against a source in Pt, from the density at the nucleus by a straight line that is fitted to the measured shifts of 12 sites. It misses those by nearly a fifth of their range, so the shift isn't given as a value.", "The remaining notes are on the crystal's structure and ground state.", "The crystal lies 63 meV per atom above another structure of this formula, one from OQMD in space group P2_13.", "Only some starts reach its moments, and DFT often gives such a metal moments that the real one lacks, so this one's may not be real.", "In its magnetic order, a distortion strains the crystal by up to 0.2%, which is averaged out in the structure that is given."]}, "run_times": {"this_property": ["r²SCAN single point with electric field gradients (6 atoms, 2,592 k-points, spin-polarised): 1.8 min on 16 vCPUs (Intel Xeon).", "r²SCAN single point with electric field gradients on a coarser k-mesh as a check, 3 runs (6 atoms, 1,152 k-points, spin-polarised): 2.1 to 4.1 min each on 4 vCPUs (Intel Xeon), summing to 9.6 min.", "r²SCAN search for the lowest filling of the orbitals with electric field gradients on a coarser k-mesh as a check (6 atoms, 1,152 k-points, spin-polarised): 2.6 min on 4 vCPUs (Intel Xeon).", "r²SCAN single point (6 atoms, 2,048 k-points, spin-polarised): 87 s on 16 vCPUs (Intel Xeon).", "Together these used 1.7 vCPU-hours."]}}